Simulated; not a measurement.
{"material": "amorphous Ba₀.₈La₀.₂O₁.₁ on 4H-SiC", "family": "amorphous insulators on GaN and silicon carbide", "design": {"channel": "4H-SiC", "host": "Ba", "guest": "La", "share": 0.2, "nitrogen": 0}, "what": "one periodic stack of amorphous Ba₀.₈La₀.₂O₁.₁ and 4H-SiC(0001), with two interfaces", "formula": "Ba32La8C120H24O56Si120", "method": "Quenched from the melt with the learned potential PET-MAD, and partly relaxed in r²SCAN with the channel's inner planes held. The barriers use this stack's line-up, HSE06 edges for the channel, and dielectric-dependent PBE0 edges for the vibrating glass. The channel is two mirrored halves, whose backs are capped with hydrogen and face each other across a gap.", "check_against_measurements": {"summary": "Barriers for holes were compared with 18 photoemission values from three groups, mostly of simple oxides on GaN. A change of insulator within one group's values was 0.63 eV off, against 1.03 eV for predicting no change, but among the metal oxides alone it was hardly better than predicting no change. Barriers for electrons failed the same check (1.6 eV off, no better than no change), and oxynitrides, the interface's own dipole and the other properties are unchecked.", "properties": {"barrier for holes": {"bar": "missed, with an error in a change of 0.63 eV, where 0.5 was allowed and predicting no change gives 1.03", "least_change_taken_as_resolved": "0.65 eV"}}, "failed": {"barrier for electrons": "an error in a change of 1.63 eV, against a bar of 0.50 and 1.60 for predicting no change"}}, "known_limit": "Against 12 measured cases on GaN and SiC, ten of this method's conduction edges were within about 0.8 eV, as often high as low. MgO's was about 3 eV too low, and that of an oxide of Al and Ti 1.5 eV too high. So a change in the barrier for electrons between insulators was no better than predicting none.", "caveats": ["By our own rule, a cell is partly crystallised if its cations' strongest Bragg peak is over half a perfect crystal's. Glassy ones have 0.15 to 0.4 of it, and some lie between.", "The hybrid's gaps of these glasses can miss those of real films by about 2 eV either way. Silica's is 9.9 eV against a measured 8.9 (Afanas'ev and Stesmans, 2000), and MgO's barriers on GaN are 2.3 eV for holes and 0.1 for electrons, against a measured 1.2 and 2.8 (Supardan and colleagues, 2019)."], "quench_ps": 13.8, "partly_crystallised": false, "strongest_bragg_peak_of_the_cations": 0.251, "barriers_ev": {"electrons": 0.084, "holes": 0.984}, "r2scan_gap_at_one_k_point_ev": 1.383, "largest_force_left_ev_angstrom": 0.063, "structure_from_learned_potential": {"lattice_angstrom": [[9.228, 5.328, 0.0], [-9.228, 5.328, 0.0], [0.0, 0.0, 52.707]], "sites_fractional": [["Si", 0.9978, 0.5025, 0.5223], ["Si", 0.1673, 0.8337, 0.5224], ["Si", 0.9967, 0.9955, 0.5216], ["Si", 0.1781, 0.3323, 0.5211], ["Si", 0.3328, 0.6677, 0.5212], ["Si", 0.3308, 0.1649, 0.5117], ["Si", 0.4993, 0.5031, 0.5106], ["Si", 0.6635, 0.8364, 0.5211], ["Si", 0.5061, 0.0062, 0.5216], ["Si", 0.6633, 0.3368, 0.5218], ["Si", 0.8285, 0.6652, 0.5216], ["Si", 0.8383, 0.1704, 0.5231], ["C", 0.1666, 0.6681, 0.5092], ["C", 0.3353, 1.0, 0.5084], ["C", 0.163, 0.1626, 0.5073], ["C", 0.3324, 0.5023, 0.507], ["C", 0.498, 0.8356, 0.5085], ["C", 0.4978, 0.3338, 0.5068], ["C", 0.6664, 0.6697, 0.5075], ["C", 0.8331, 0.001, 0.5091], ["C", 0.6708, 0.1724, 0.5094], ["C", 0.8302, 0.5, 0.5089], ["C", 0.9991, 0.8311, 0.5092], ["C", 0.0073, 0.3362, 0.5103], ["Si", 0.166, 0.667, 0.4731], ["Si", 0.3333, 0.9984, 0.4718], ["Si", 0.1642, 0.1653, 0.4714], ["Si", 0.3317, 0.501, 0.4712], ["Si", 0.4999, 0.8344, 0.4728], ["Si", 0.5007, 0.3332, 0.4704], ["Si", 0.668, 0.6687, 0.4714], ["Si", 0.8329, 0.0005, 0.4731], ["Si", 0.6687, 0.1679, 0.4732], ["Si", 0.8337, 0.4999, 0.473], ["Si", 0.9997, 0.8321, 0.4731], ["Si", 0.0008, 0.3338, 0.4735], ["C", 0.1667, 0.5, 0.4603], ["C", 0.3333, 0.8333, 0.4603], ["C", 0.1667, 1.0, 0.4603], ["C", 0.3333, 0.3333, 0.4603], ["C", 0.5, 0.6667, 0.4603], ["C", 0.5, 0.1667, 0.4603], ["C", 0.6667, 0.5, 0.4603], ["C", 0.8333, 0.8333, 0.4603], ["C", 0.6667, 1.0, 0.4603], ["C", 0.8333, 0.3333, 0.4603], ["C", 0.0, 0.6667, 0.4603], ["C", 0.0, 0.1667, 0.4603], ["Si", 0.1667, 0.5, 0.4244], ["Si", 0.3333, 0.8333, 0.4244], ["Si", 0.1667, 1.0, 0.4244], ["Si", 0.3333, 0.3333, 0.4244], ["Si", 0.5, 0.6667, 0.4244], ["Si", 0.5, 0.1667, 0.4244], ["Si", 0.6667, 0.5, 0.4244], ["Si", 0.8333, 0.8333, 0.4244], ["Si", 0.6667, 1.0, 0.4244], ["Si", 0.8333, 0.3333, 0.4244], ["Si", 0.0, 0.6667, 0.4244], ["Si", 0.0, 0.1667, 0.4244], ["C", 0.1667, 0.6667, 0.4124], ["C", 0.3333, 0.0, 0.4124], ["C", 0.1667, 0.1667, 0.4124], ["C", 0.3333, 0.5, 0.4124], ["C", 0.5, 0.8333, 0.4124], ["C", 0.5, 0.3333, 0.4124], ["C", 0.6667, 0.6667, 0.4124], ["C", 0.8333, 0.0, 0.4124], ["C", 0.6667, 0.1667, 0.4124], ["C", 0.8333, 0.5, 0.4124], ["C", 0.0, 0.8333, 0.4124], ["C", 0.0, 0.3333, 0.4124], ["Si", 0.1667, 0.6667, 0.3766], ["Si", 0.3333, 0.0, 0.3766], ["Si", 0.1667, 0.1667, 0.3766], ["Si", 0.3333, 0.5, 0.3766], ["Si", 0.5, 0.8333, 0.3766], ["Si", 0.5, 0.3333, 0.3766], ["Si", 0.6667, 0.6667, 0.3766], ["Si", 0.8333, 0.0, 0.3766], ["Si", 0.6667, 0.1667, 0.3766], ["Si", 0.8333, 0.5, 0.3766], ["Si", 0.0, 0.8333, 0.3766], ["Si", 0.0, 0.3333, 0.3766], ["C", 1.0, 0.5, 0.3648], ["C", 0.1667, 0.8333, 0.3648], ["C", 0.0, 0.0, 0.3648], ["C", 0.1667, 0.3333, 0.3648], ["C", 0.3333, 0.6667, 0.3648], ["C", 0.3333, 0.1667, 0.3648], ["C", 0.5, 0.5, 0.3648], ["C", 0.6667, 0.8333, 0.3648], ["C", 0.5, 1.0, 0.3648], ["C", 0.6667, 0.3333, 0.3648], ["C", 0.8333, 0.6667, 0.3648], ["C", 0.8333, 0.1667, 0.3648], ["Si", 1.0, 0.5, 0.3289], ["Si", 0.1667, 0.8333, 0.3289], ["Si", 0.0, 0.0, 0.3289], ["Si", 0.1667, 0.3333, 0.3289], ["Si", 0.3333, 0.6667, 0.3289], ["Si", 0.3333, 0.1667, 0.3289], ["Si", 0.5, 0.5, 0.3289], ["Si", 0.6667, 0.8333, 0.3289], ["Si", 0.5, 1.0, 0.3289], ["Si", 0.6667, 0.3333, 0.3289], ["Si", 0.8333, 0.6667, 0.3289], ["Si", 0.8333, 0.1667, 0.3289], ["C", 0.1667, 0.6667, 0.3169], ["C", 0.3333, 0.0, 0.3169], ["C", 0.1667, 0.1667, 0.3169], ["C", 0.3333, 0.5, 0.3169], ["C", 0.5, 0.8333, 0.3169], ["C", 0.5, 0.3333, 0.3169], ["C", 0.6667, 0.6667, 0.3169], ["C", 0.8333, 0.0, 0.3169], ["C", 0.6667, 0.1667, 0.3169], ["C", 0.8333, 0.5, 0.3169], ["C", 0.0, 0.8333, 0.3169], ["C", 0.0, 0.3333, 0.3169], ["H", 0.1667, 0.6667, 0.2966], ["H", 0.3333, 0.0, 0.2966], ["H", 0.1667, 0.1667, 0.2966], ["H", 0.3333, 0.5, 0.2966], ["H", 0.5, 0.8333, 0.2966], ["H", 0.5, 0.3333, 0.2966], ["H", 0.6667, 0.6667, 0.2966], ["H", 0.8333, 0.0, 0.2966], ["H", 0.6667, 0.1667, 0.2966], ["H", 0.8333, 0.5, 0.2966], ["H", 0.0, 0.8333, 0.2966], ["H", 0.0, 0.3333, 0.2966], ["Si", 0.0016, 0.4983, 0.9987], ["Si", 0.161, 0.8326, 0.9966], ["Si", 0.9993, 0.003, 0.9984], ["Si", 0.1651, 0.3329, 0.9997], ["Si", 0.3353, 0.6733, 0.9976], ["Si", 0.3327, 0.1731, 0.9989], ["Si", 0.5009, 0.5044, 0.0096], ["Si", 0.6671, 0.8344, 0.9982], ["Si", 0.4943, 0.0056, 0.9976], ["Si", 0.6689, 0.334, 0.0082], ["Si", 0.8216, 0.6549, 0.9987], ["Si", 0.8317, 0.1665, 0.9988], ["C", 0.1667, 0.6681, 0.0105], ["C", 0.3279, 0.0019, 0.0106], ["C", 0.1666, 0.1683, 0.0119], ["C", 0.3325, 0.503, 0.0118], ["C", 0.5007, 0.8386, 0.0103], ["C", 0.5016, 0.3357, 0.0131], ["C", 0.6675, 0.6702, 0.013], ["C", 0.8317, 0.0005, 0.0112], ["C", 0.6642, 0.165, 0.0121], ["C", 0.8361, 0.5002, 0.0127], ["C", 0.9923, 0.8285, 0.0097], ["C", 0.9988, 0.3325, 0.0117], ["Si", 0.1673, 0.6678, 0.0467], ["Si", 0.331, 0.999, 0.0467], ["Si", 0.1656, 0.1657, 0.0474], ["Si", 0.332, 0.501, 0.0484], ["Si", 0.4997, 0.8348, 0.0466], ["Si", 0.4995, 0.3324, 0.0496], ["Si", 0.6684, 0.6693, 0.0488], ["Si", 0.8334, 0.0004, 0.0471], ["Si", 0.6664, 0.165, 0.0484], ["Si", 0.8356, 0.5013, 0.0486], ["Si", 0.9991, 0.8327, 0.0465], ["Si", 0.9998, 0.3326, 0.0474], ["C", 0.1667, 0.5, 0.0596], ["C", 0.3333, 0.8333, 0.0596], ["C", 0.1667, 1.0, 0.0596], ["C", 0.3333, 0.3333, 0.0596], ["C", 0.5, 0.6667, 0.0596], ["C", 0.5, 0.1667, 0.0596], ["C", 0.6667, 0.5, 0.0596], ["C", 0.8333, 0.8333, 0.0596], ["C", 0.6667, 1.0, 0.0596], ["C", 0.8333, 0.3333, 0.0596], ["C", 0.0, 0.6667, 0.0596], ["C", 0.0, 0.1667, 0.0596], ["Si", 0.1667, 0.5, 0.0955], ["Si", 0.3333, 0.8333, 0.0955], ["Si", 0.1667, 1.0, 0.0955], ["Si", 0.3333, 0.3333, 0.0955], ["Si", 0.5, 0.6667, 0.0955], ["Si", 0.5, 0.1667, 0.0955], ["Si", 0.6667, 0.5, 0.0955], ["Si", 0.8333, 0.8333, 0.0955], ["Si", 0.6667, 1.0, 0.0955], ["Si", 0.8333, 0.3333, 0.0955], ["Si", 0.0, 0.6667, 0.0955], ["Si", 0.0, 0.1667, 0.0955], ["C", 0.1667, 0.6667, 0.1075], ["C", 0.3333, 0.0, 0.1075], ["C", 0.1667, 0.1667, 0.1075], ["C", 0.3333, 0.5, 0.1075], ["C", 0.5, 0.8333, 0.1075], ["C", 0.5, 0.3333, 0.1075], ["C", 0.6667, 0.6667, 0.1075], ["C", 0.8333, 0.0, 0.1075], ["C", 0.6667, 0.1667, 0.1075], ["C", 0.8333, 0.5, 0.1075], ["C", 0.0, 0.8333, 0.1075], ["C", 0.0, 0.3333, 0.1075], ["Si", 0.1667, 0.6667, 0.1433], ["Si", 0.3333, 0.0, 0.1433], ["Si", 0.1667, 0.1667, 0.1433], ["Si", 0.3333, 0.5, 0.1433], ["Si", 0.5, 0.8333, 0.1433], ["Si", 0.5, 0.3333, 0.1433], ["Si", 0.6667, 0.6667, 0.1433], ["Si", 0.8333, 0.0, 0.1433], ["Si", 0.6667, 0.1667, 0.1433], ["Si", 0.8333, 0.5, 0.1433], ["Si", 0.0, 0.8333, 0.1433], ["Si", 0.0, 0.3333, 0.1433], ["C", 1.0, 0.5, 0.1552], ["C", 0.1667, 0.8333, 0.1552], ["C", 0.0, 0.0, 0.1552], ["C", 0.1667, 0.3333, 0.1552], ["C", 0.3333, 0.6667, 0.1552], ["C", 0.3333, 0.1667, 0.1552], ["C", 0.5, 0.5, 0.1552], ["C", 0.6667, 0.8333, 0.1552], ["C", 0.5, 1.0, 0.1552], ["C", 0.6667, 0.3333, 0.1552], ["C", 0.8333, 0.6667, 0.1552], ["C", 0.8333, 0.1667, 0.1552], ["Si", 1.0, 0.5, 0.1911], ["Si", 0.1667, 0.8333, 0.1911], ["Si", 0.0, 0.0, 0.1911], ["Si", 0.1667, 0.3333, 0.1911], ["Si", 0.3333, 0.6667, 0.1911], ["Si", 0.3333, 0.1667, 0.1911], ["Si", 0.5, 0.5, 0.1911], ["Si", 0.6667, 0.8333, 0.1911], ["Si", 0.5, 1.0, 0.1911], ["Si", 0.6667, 0.3333, 0.1911], ["Si", 0.8333, 0.6667, 0.1911], ["Si", 0.8333, 0.1667, 0.1911], ["C", 0.1667, 0.6667, 0.203], ["C", 0.3333, 0.0, 0.203], ["C", 0.1667, 0.1667, 0.203], ["C", 0.3333, 0.5, 0.203], ["C", 0.5, 0.8333, 0.203], ["C", 0.5, 0.3333, 0.203], ["C", 0.6667, 0.6667, 0.203], ["C", 0.8333, 0.0, 0.203], ["C", 0.6667, 0.1667, 0.203], ["C", 0.8333, 0.5, 0.203], ["C", 0.0, 0.8333, 0.203], ["C", 0.0, 0.3333, 0.203], ["H", 0.1667, 0.6667, 0.2233], ["H", 0.3333, 0.0, 0.2233], ["H", 0.1667, 0.1667, 0.2233], ["H", 0.3333, 0.5, 0.2233], ["H", 0.5, 0.8333, 0.2233], ["H", 0.5, 0.3333, 0.2233], ["H", 0.6667, 0.6667, 0.2233], ["H", 0.8333, 0.0, 0.2233], ["H", 0.6667, 0.1667, 0.2233], ["H", 0.8333, 0.5, 0.2233], ["H", 0.0, 0.8333, 0.2233], ["H", 0.0, 0.3333, 0.2233], ["O", 0.3204, 0.3817, 0.6141], ["La", 0.3881, 0.8365, 0.5832], ["Ba", 0.1141, 0.5846, 0.7159], ["Ba", 0.8797, 0.1536, 0.7494], ["O", 0.7787, 0.4708, 0.6166], ["O", 0.5328, 0.5342, 0.7357], ["Ba", 0.083, 0.7456, 0.8591], ["O", 0.068, 0.9802, 0.6116], ["Ba", 0.6685, 0.5698, 0.8874], ["O", 0.6713, 0.8122, 0.9681], ["O", 0.8135, 0.1794, 0.9114], ["O", 0.7554, 0.8928, 0.8317], ["O", 0.6237, 0.3413, 0.5511], ["O", 0.3631, 0.2213, 0.9697], ["Ba", 0.434, 0.4854, 0.9495], ["Ba", 0.3043, 0.059, 0.9322], ["Ba", 0.343, 0.3491, 0.699], ["O", 0.6516, 0.8239, 0.5513], ["Ba", 0.3305, 0.1373, 0.8286], ["O", 0.1427, 0.2217, 0.8435], ["O", 0.3166, 0.5405, 0.7906], ["Ba", 0.7224, 0.6927, 0.6967], ["Ba", 0.2848, 0.3441, 0.763], ["La", 0.6775, 0.0471, 0.8125], ["O", 0.9365, 0.2604, 0.6186], ["O", 0.4208, 0.0469, 0.6072], ["O", 0.0767, 0.0742, 0.9107], ["O", 0.9888, 0.5099, 0.5527], ["Ba", 0.6931, 0.2355, 0.5863], ["Ba", 0.9229, 0.3905, 0.8818], ["O", 0.4875, 0.3518, 0.9153], ["O", 0.1553, 0.8301, 0.9658], ["Ba", 0.515, 0.3487, 0.6366], ["O", 0.1784, 0.3491, 0.9695], ["Ba", 0.2568, 0.1145, 0.5757], ["La", 0.8, 0.4489, 0.8159], ["O", 0.9867, 0.4903, 0.9684], ["Ba", 0.9627, 0.4739, 0.6413], ["O", 0.5467, 0.3483, 0.8078], ["Ba", 0.5465, 0.593, 0.817], ["O", 0.0729, 0.5541, 0.8284], ["Ba", 0.9709, 0.6939, 0.5852], ["Ba", 0.4457, 0.9344, 0.7025], ["O", 0.8156, 0.6503, 0.7908], ["O", 0.8251, 0.5537, 0.8541], ["Ba", 0.1029, 0.1803, 0.6384], ["O", 0.9296, 0.5831, 0.9143], ["La", 0.5259, 0.7444, 0.7512], ["Ba", 0.5311, 0.5718, 0.5727], ["O", 0.5174, 0.5305, 0.6696], ["O", 0.8387, 0.226, 0.8405], ["Ba", 0.472, 0.7897, 0.8712], ["Ba", 0.7234, 0.476, 0.7534], ["O", 0.2696, 0.7346, 0.6773], ["O", 0.0069, 0.0197, 0.968], ["La", 0.9172, 0.8965, 0.8009], ["O", 0.8679, 0.579, 0.7157], ["O", 0.3341, 0.648, 0.5517], ["O", 0.1278, 0.3468, 0.7271], ["Ba", 0.1125, 0.4154, 0.5815], ["O", 0.5044, 0.0149, 0.552], ["O", 0.8193, 0.1675, 0.9684], ["Ba", 0.6015, 0.9382, 0.9349], ["O", 0.1094, 0.8928, 0.8199], ["O", 0.3176, 0.8228, 0.9068], ["O", 0.7003, 0.9161, 0.7778], ["O", 0.1494, 0.4344, 0.9134], ["O", 0.4991, 0.0335, 0.9677], ["O", 0.1824, 0.6654, 0.6116], ["La", 0.0647, 0.3324, 0.8162], ["O", 0.8449, 0.1743, 0.5538], ["Ba", 0.243, 0.7465, 0.7958], ["O", 0.7998, 0.6633, 0.5514], ["Ba", 0.7424, 0.3625, 0.9441], ["O", 0.6926, 0.8129, 0.901], ["Ba", 0.2745, 0.3357, 0.885], ["O", 0.8361, 0.2893, 0.786], ["O", 0.0115, 0.0048, 0.5519], ["O", 0.5426, 0.7699, 0.6034], ["Ba", 0.8917, 0.8102, 0.9374], ["Ba", 0.885, 0.0321, 0.8738], ["O", 0.0452, 0.1473, 0.7848], ["La", 0.0092, 0.2089, 0.938], ["O", 0.2313, 0.3308, 0.5499], ["Ba", 0.3902, 0.6348, 0.6404], ["O", 0.7728, 0.6028, 0.9697], ["O", 0.3408, 0.6686, 0.967], ["O", 0.442, 0.9294, 0.8268], ["O", 0.3218, 0.1567, 0.6686], ["Ba", 0.8266, 0.9744, 0.5856], ["O", 0.3357, 0.7827, 0.742], ["Ba", 0.2366, 0.921, 0.6415], ["La", 0.1584, 0.6418, 0.9347], ["O", 0.4579, 0.5582, 0.8611], ["O", 0.1864, 0.8495, 0.5529], ["O", 0.6411, 0.8791, 0.7169]]}, "structure_after_r2scan": {"lattice_angstrom": [[9.228, 5.328, 0.0], [-9.228, 5.328, 0.0], [0.0, 0.0, 52.707]], "sites_fractional": [["Si", 0.9976, 0.4993, 0.5222], ["Si", 0.1665, 0.8305, 0.5222], ["Si", 0.9987, 0.9952, 0.5213], ["Si", 0.1799, 0.331, 0.5206], ["Si", 0.3322, 0.6653, 0.5208], ["Si", 0.3306, 0.1645, 0.5116], ["Si", 0.499, 0.5013, 0.5106], ["Si", 0.6625, 0.8348, 0.5211], ["Si", 0.505, 0.0044, 0.5216], ["Si", 0.6632, 0.3353, 0.5217], ["Si", 0.8304, 0.665, 0.5216], ["Si", 0.8389, 0.1676, 0.5228], ["C", 0.1658, 0.6654, 0.509], ["C", 0.3346, 0.9992, 0.5085], ["C", 0.1631, 0.1615, 0.5067], ["C", 0.3332, 0.5014, 0.5066], ["C", 0.4975, 0.8344, 0.5085], ["C", 0.4984, 0.3327, 0.5064], ["C", 0.6666, 0.6682, 0.5077], ["C", 0.8331, 0.9989, 0.5091], ["C", 0.6707, 0.1707, 0.5095], ["C", 0.8306, 0.4989, 0.5089], ["C", 0.9996, 0.8301, 0.5091], ["C", 0.0073, 0.3342, 0.5102], ["Si", 0.1658, 0.6664, 0.4732], ["Si", 0.3329, 0.9984, 0.4719], ["Si", 0.1641, 0.1649, 0.4712], ["Si", 0.332, 0.501, 0.4711], ["Si", 0.4999, 0.8344, 0.4729], ["Si", 0.5008, 0.333, 0.4703], ["Si", 0.6677, 0.6683, 0.4715], ["Si", 0.8328, 0.9999, 0.4732], ["Si", 0.669, 0.1677, 0.4734], ["Si", 0.8339, 0.4996, 0.4732], ["Si", 0.9997, 0.8316, 0.4732], ["Si", 0.0012, 0.3334, 0.4736], ["C", 0.1667, 0.5, 0.4603], ["C", 0.3333, 0.8333, 0.4603], ["C", 0.1667, 1.0, 0.4603], ["C", 0.3333, 0.3333, 0.4603], ["C", 0.5, 0.6667, 0.4603], ["C", 0.5, 0.1667, 0.4603], ["C", 0.6667, 0.5, 0.4603], ["C", 0.8333, 0.8333, 0.4603], ["C", 0.6667, 1.0, 0.4603], ["C", 0.8333, 0.3333, 0.4603], ["C", 0.0, 0.6667, 0.4603], ["C", 0.0, 0.1667, 0.4603], ["Si", 0.1667, 0.5, 0.4244], ["Si", 0.3333, 0.8333, 0.4244], ["Si", 0.1667, 1.0, 0.4244], ["Si", 0.3333, 0.3333, 0.4244], ["Si", 0.5, 0.6667, 0.4244], ["Si", 0.5, 0.1667, 0.4244], ["Si", 0.6667, 0.5, 0.4244], ["Si", 0.8333, 0.8333, 0.4244], ["Si", 0.6667, 1.0, 0.4244], ["Si", 0.8333, 0.3333, 0.4244], ["Si", 0.0, 0.6667, 0.4244], ["Si", 0.0, 0.1667, 0.4244], ["C", 0.1667, 0.6667, 0.4124], ["C", 0.3333, 0.0, 0.4124], ["C", 0.1667, 0.1667, 0.4124], ["C", 0.3333, 0.5, 0.4124], ["C", 0.5, 0.8333, 0.4124], ["C", 0.5, 0.3333, 0.4124], ["C", 0.6667, 0.6667, 0.4124], ["C", 0.8333, 0.0, 0.4124], ["C", 0.6667, 0.1667, 0.4124], ["C", 0.8333, 0.5, 0.4124], ["C", 0.0, 0.8333, 0.4124], ["C", 0.0, 0.3333, 0.4124], ["Si", 0.1667, 0.6667, 0.3766], ["Si", 0.3333, 0.0, 0.3766], ["Si", 0.1667, 0.1667, 0.3766], ["Si", 0.3333, 0.5, 0.3766], ["Si", 0.5, 0.8333, 0.3766], ["Si", 0.5, 0.3333, 0.3766], ["Si", 0.6667, 0.6667, 0.3766], ["Si", 0.8333, 0.0, 0.3766], ["Si", 0.6667, 0.1667, 0.3766], ["Si", 0.8333, 0.5, 0.3766], ["Si", 0.0, 0.8333, 0.3766], ["Si", 0.0, 0.3333, 0.3766], ["C", 1.0, 0.5, 0.3648], ["C", 0.1667, 0.8333, 0.3648], ["C", 0.0, 0.0, 0.3648], ["C", 0.1667, 0.3333, 0.3648], ["C", 0.3333, 0.6667, 0.3648], ["C", 0.3333, 0.1667, 0.3648], ["C", 0.5, 0.5, 0.3648], ["C", 0.6667, 0.8333, 0.3648], ["C", 0.5, 1.0, 0.3648], ["C", 0.6667, 0.3333, 0.3648], ["C", 0.8333, 0.6667, 0.3648], ["C", 0.8333, 0.1667, 0.3648], ["Si", 1.0, 0.5, 0.3289], ["Si", 0.1667, 0.8333, 0.3289], ["Si", 0.0, 0.0, 0.3289], ["Si", 0.1667, 0.3333, 0.3289], ["Si", 0.3333, 0.6667, 0.3289], ["Si", 0.3333, 0.1667, 0.3289], ["Si", 0.5, 0.5, 0.3289], ["Si", 0.6667, 0.8333, 0.3289], ["Si", 0.5, 1.0, 0.3289], ["Si", 0.6667, 0.3333, 0.3289], ["Si", 0.8333, 0.6667, 0.3289], ["Si", 0.8333, 0.1667, 0.3289], ["C", 0.1667, 0.6667, 0.3169], ["C", 0.3333, 0.0, 0.3169], ["C", 0.1667, 0.1667, 0.3169], ["C", 0.3333, 0.5, 0.3169], ["C", 0.5, 0.8333, 0.3169], ["C", 0.5, 0.3333, 0.3169], ["C", 0.6667, 0.6667, 0.3169], ["C", 0.8333, 0.0, 0.3169], ["C", 0.6667, 0.1667, 0.3169], ["C", 0.8333, 0.5, 0.3169], ["C", 0.0, 0.8333, 0.3169], ["C", 0.0, 0.3333, 0.3169], ["H", 0.1667, 0.6667, 0.2966], ["H", 0.3333, 0.0, 0.2966], ["H", 0.1667, 0.1667, 0.2966], ["H", 0.3333, 0.5, 0.2966], ["H", 0.5, 0.8333, 0.2966], ["H", 0.5, 0.3333, 0.2966], ["H", 0.6667, 0.6667, 0.2966], ["H", 0.8333, 0.0, 0.2966], ["H", 0.6667, 0.1667, 0.2966], ["H", 0.8333, 0.5, 0.2966], ["H", 0.0, 0.8333, 0.2966], ["H", 0.0, 0.3333, 0.2966], ["Si", 0.0026, 0.4971, 0.9987], ["Si", 0.1619, 0.8304, 0.9964], ["Si", 0.9996, 0.0012, 0.9985], ["Si", 0.1663, 0.3317, 0.9996], ["Si", 0.3367, 0.6714, 0.9975], ["Si", 0.333, 0.1704, 0.999], ["Si", 0.5011, 0.5032, 0.0096], ["Si", 0.6683, 0.8331, 0.9985], ["Si", 0.4958, 0.0034, 0.9975], ["Si", 0.6688, 0.3334, 0.0084], ["Si", 0.8204, 0.6519, 0.9987], ["Si", 0.8337, 0.1653, 0.9989], ["C", 0.1678, 0.667, 0.0104], ["C", 0.329, 0.9999, 0.0104], ["C", 0.167, 0.1666, 0.0119], ["C", 0.3329, 0.5016, 0.0119], ["C", 0.5016, 0.8372, 0.0103], ["C", 0.501, 0.3341, 0.0135], ["C", 0.6674, 0.6684, 0.0132], ["C", 0.8328, 0.9995, 0.0115], ["C", 0.6651, 0.1648, 0.0119], ["C", 0.8367, 0.4988, 0.0128], ["C", 0.993, 0.8269, 0.0095], ["C", 0.0001, 0.3318, 0.0117], ["Si", 0.1675, 0.6675, 0.0465], ["Si", 0.3308, 0.9984, 0.0465], ["Si", 0.1655, 0.1652, 0.0472], ["Si", 0.3321, 0.5009, 0.0484], ["Si", 0.4997, 0.8346, 0.0465], ["Si", 0.4992, 0.3321, 0.0497], ["Si", 0.6682, 0.669, 0.0488], ["Si", 0.8335, 0.0002, 0.047], ["Si", 0.6667, 0.1652, 0.0482], ["Si", 0.8357, 0.5008, 0.0486], ["Si", 0.9988, 0.832, 0.0462], ["Si", 0.0001, 0.3323, 0.0472], ["C", 0.1667, 0.5, 0.0596], ["C", 0.3333, 0.8333, 0.0596], ["C", 0.1667, 1.0, 0.0596], ["C", 0.3333, 0.3333, 0.0596], ["C", 0.5, 0.6667, 0.0596], ["C", 0.5, 0.1667, 0.0596], ["C", 0.6667, 0.5, 0.0596], ["C", 0.8333, 0.8333, 0.0596], ["C", 0.6667, 1.0, 0.0596], ["C", 0.8333, 0.3333, 0.0596], ["C", 0.0, 0.6667, 0.0596], ["C", 0.0, 0.1667, 0.0596], ["Si", 0.1667, 0.5, 0.0955], ["Si", 0.3333, 0.8333, 0.0955], ["Si", 0.1667, 1.0, 0.0955], ["Si", 0.3333, 0.3333, 0.0955], ["Si", 0.5, 0.6667, 0.0955], ["Si", 0.5, 0.1667, 0.0955], ["Si", 0.6667, 0.5, 0.0955], ["Si", 0.8333, 0.8333, 0.0955], ["Si", 0.6667, 1.0, 0.0955], ["Si", 0.8333, 0.3333, 0.0955], ["Si", 0.0, 0.6667, 0.0955], ["Si", 0.0, 0.1667, 0.0955], ["C", 0.1667, 0.6667, 0.1075], ["C", 0.3333, 0.0, 0.1075], ["C", 0.1667, 0.1667, 0.1075], ["C", 0.3333, 0.5, 0.1075], ["C", 0.5, 0.8333, 0.1075], ["C", 0.5, 0.3333, 0.1075], ["C", 0.6667, 0.6667, 0.1075], ["C", 0.8333, 0.0, 0.1075], ["C", 0.6667, 0.1667, 0.1075], ["C", 0.8333, 0.5, 0.1075], ["C", 0.0, 0.8333, 0.1075], ["C", 0.0, 0.3333, 0.1075], ["Si", 0.1667, 0.6667, 0.1433], ["Si", 0.3333, 0.0, 0.1433], ["Si", 0.1667, 0.1667, 0.1433], ["Si", 0.3333, 0.5, 0.1433], ["Si", 0.5, 0.8333, 0.1433], ["Si", 0.5, 0.3333, 0.1433], ["Si", 0.6667, 0.6667, 0.1433], ["Si", 0.8333, 0.0, 0.1433], ["Si", 0.6667, 0.1667, 0.1433], ["Si", 0.8333, 0.5, 0.1433], ["Si", 0.0, 0.8333, 0.1433], ["Si", 0.0, 0.3333, 0.1433], ["C", 1.0, 0.5, 0.1552], ["C", 0.1667, 0.8333, 0.1552], ["C", 0.0, 0.0, 0.1552], ["C", 0.1667, 0.3333, 0.1552], ["C", 0.3333, 0.6667, 0.1552], ["C", 0.3333, 0.1667, 0.1552], ["C", 0.5, 0.5, 0.1552], ["C", 0.6667, 0.8333, 0.1552], ["C", 0.5, 1.0, 0.1552], ["C", 0.6667, 0.3333, 0.1552], ["C", 0.8333, 0.6667, 0.1552], ["C", 0.8333, 0.1667, 0.1552], ["Si", 1.0, 0.5, 0.1911], ["Si", 0.1667, 0.8333, 0.1911], ["Si", 0.0, 0.0, 0.1911], ["Si", 0.1667, 0.3333, 0.1911], ["Si", 0.3333, 0.6667, 0.1911], ["Si", 0.3333, 0.1667, 0.1911], ["Si", 0.5, 0.5, 0.1911], ["Si", 0.6667, 0.8333, 0.1911], ["Si", 0.5, 1.0, 0.1911], ["Si", 0.6667, 0.3333, 0.1911], ["Si", 0.8333, 0.6667, 0.1911], ["Si", 0.8333, 0.1667, 0.1911], ["C", 0.1667, 0.6667, 0.203], ["C", 0.3333, 0.0, 0.203], ["C", 0.1667, 0.1667, 0.203], ["C", 0.3333, 0.5, 0.203], ["C", 0.5, 0.8333, 0.203], ["C", 0.5, 0.3333, 0.203], ["C", 0.6667, 0.6667, 0.203], ["C", 0.8333, 0.0, 0.203], ["C", 0.6667, 0.1667, 0.203], ["C", 0.8333, 0.5, 0.203], ["C", 0.0, 0.8333, 0.203], ["C", 0.0, 0.3333, 0.203], ["H", 0.1667, 0.6667, 0.2233], ["H", 0.3333, 0.0, 0.2233], ["H", 0.1667, 0.1667, 0.2233], ["H", 0.3333, 0.5, 0.2233], ["H", 0.5, 0.8333, 0.2233], ["H", 0.5, 0.3333, 0.2233], ["H", 0.6667, 0.6667, 0.2233], ["H", 0.8333, 0.0, 0.2233], ["H", 0.6667, 0.1667, 0.2233], ["H", 0.8333, 0.5, 0.2233], ["H", 0.0, 0.8333, 0.2233], ["H", 0.0, 0.3333, 0.2233], ["O", 0.3329, 0.3611, 0.6117], ["La", 0.3998, 0.8263, 0.5829], ["Ba", 0.1297, 0.5466, 0.7166], ["Ba", 0.898, 0.1087, 0.749], ["O", 0.7904, 0.4575, 0.6165], ["O", 0.5476, 0.4879, 0.7346], ["Ba", 0.0898, 0.7059, 0.8574], ["O", 0.077, 0.9574, 0.6109], ["Ba", 0.6905, 0.5587, 0.8876], ["O", 0.6752, 0.809, 0.9685], ["O", 0.8142, 0.1676, 0.9124], ["O", 0.7897, 0.8588, 0.8316], ["O", 0.6211, 0.3388, 0.551], ["O", 0.3672, 0.2182, 0.9698], ["Ba", 0.4477, 0.4819, 0.9504], ["Ba", 0.3146, 0.051, 0.9331], ["Ba", 0.3504, 0.3174, 0.6986], ["O", 0.6474, 0.8208, 0.5513], ["Ba", 0.3566, 0.1015, 0.8297], ["O", 0.1688, 0.1908, 0.8441], ["O", 0.3646, 0.5269, 0.7873], ["Ba", 0.7348, 0.6491, 0.696], ["Ba", 0.3073, 0.3059, 0.7645], ["La", 0.7006, 0.0044, 0.8121], ["O", 0.9448, 0.2442, 0.6177], ["O", 0.43, 0.0346, 0.6077], ["O", 0.0913, 0.0724, 0.9117], ["O", 0.9867, 0.5003, 0.5527], ["Ba", 0.7017, 0.2301, 0.5849], ["Ba", 0.9234, 0.3631, 0.8815], ["O", 0.5036, 0.3501, 0.9162], ["O", 0.1568, 0.8264, 0.9656], ["Ba", 0.5214, 0.3209, 0.6352], ["O", 0.1834, 0.3487, 0.9693], ["Ba", 0.267, 0.1013, 0.5749], ["La", 0.8132, 0.4096, 0.8143], ["O", 0.9886, 0.4895, 0.9683], ["Ba", 0.9724, 0.4565, 0.6415], ["O", 0.5574, 0.31, 0.8058], ["Ba", 0.5738, 0.5638, 0.8181], ["O", 0.0837, 0.512, 0.827], ["Ba", 0.9749, 0.6833, 0.5854], ["Ba", 0.4703, 0.8882, 0.702], ["O", 0.8417, 0.6086, 0.789], ["O", 0.827, 0.5148, 0.8521], ["Ba", 0.1142, 0.1618, 0.637], ["O", 0.9374, 0.5716, 0.9127], ["La", 0.5419, 0.6983, 0.7518], ["Ba", 0.5318, 0.5586, 0.5714], ["O", 0.5237, 0.499, 0.6687], ["O", 0.8606, 0.1835, 0.8414], ["Ba", 0.4892, 0.7748, 0.8721], ["Ba", 0.7354, 0.4297, 0.7521], ["O", 0.2811, 0.6942, 0.6775], ["O", 0.0076, 0.0162, 0.9681], ["La", 0.9409, 0.8578, 0.8], ["O", 0.8769, 0.5256, 0.7136], ["O", 0.3319, 0.6413, 0.5512], ["O", 0.145, 0.3101, 0.7281], ["Ba", 0.1148, 0.4051, 0.5807], ["O", 0.5012, 0.0124, 0.552], ["O", 0.8232, 0.1653, 0.9685], ["Ba", 0.6043, 0.9273, 0.9349], ["O", 0.1393, 0.8602, 0.8185], ["O", 0.3294, 0.8119, 0.9067], ["O", 0.7238, 0.8711, 0.7779], ["O", 0.1521, 0.4234, 0.9126], ["O", 0.503, 0.0289, 0.9674], ["O", 0.1943, 0.6541, 0.611], ["La", 0.0747, 0.2862, 0.817], ["O", 0.8472, 0.1682, 0.5534], ["Ba", 0.2653, 0.7111, 0.7957], ["O", 0.8053, 0.6659, 0.5516], ["Ba", 0.7467, 0.3492, 0.9443], ["O", 0.7078, 0.7999, 0.902], ["Ba", 0.2888, 0.3248, 0.8855], ["O", 0.842, 0.2347, 0.7864], ["O", 0.0191, 0.0072, 0.5515], ["O", 0.549, 0.7535, 0.6033], ["Ba", 0.9009, 0.8029, 0.9383], ["Ba", 0.9062, 0.008, 0.8737], ["O", 0.0625, 0.1089, 0.7847], ["La", 0.0147, 0.2013, 0.9385], ["O", 0.2385, 0.3291, 0.549], ["Ba", 0.3978, 0.6056, 0.6396], ["O", 0.7683, 0.5947, 0.9699], ["O", 0.345, 0.6649, 0.967], ["O", 0.4662, 0.8962, 0.8269], ["O", 0.3114, 0.1324, 0.6655], ["Ba", 0.8327, 0.9622, 0.5848], ["O", 0.3596, 0.7493, 0.7419], ["Ba", 0.2444, 0.8957, 0.6412], ["La", 0.1624, 0.6306, 0.9343], ["O", 0.4773, 0.5447, 0.8615], ["O", 0.1851, 0.8417, 0.5527], ["O", 0.6619, 0.8342, 0.7167]]}, "definitions": "The barrier for holes is the channel's valence edge less the insulator's, and that for electrons is the insulator's conduction edge less the channel's. By our own rule, the glass's valence edge passes over one filled level for every 20 anions, which in oxides usually puts it 0.2 to 0.7 eV under the highest, and with nitrogen can put it further. Its conduction edge passes over up to as many empty levels that are spread over fewer than ten atoms.", "run_times": ["r²SCAN and HSE06 on the channel's crystal (8 atoms): 8 s on 16 vCPUs (Intel Xeon).", "melt, quench and vibrations of the glass with PET-MAD, 6 runs (84 atoms): 1,101 to 1,841 s each on 4 vCPUs (AMD EPYC).", "r²SCAN relaxation of the glass in the DFT code, 6 runs (84 atoms): 346 to 811 s each on 16 vCPUs (AMD EPYC, Intel Xeon).", "levels of the glass in the DFT code, once with HSE06 and twice with dielectric-dependent PBE0, 6 runs (84 atoms): 245 to 793 s each on 16 vCPUs (AMD EPYC, Intel Xeon).", "melt and quench of the insulator on the channel with PET-MAD, 10 runs (264 atoms): 775 to 1,111 s each on 16 vCPUs (AMD EPYC).", "r²SCAN relaxation of the stack in the DFT code, 10 runs (360 atoms): 279 to 1,041 s each on 16 vCPUs (Intel Xeon)."]}